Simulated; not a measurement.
{"step": "Ti(CH3)2Cp2* → Ti(CH3)2(Cp)* + (Cp)*", "abbreviations": {"Cp": "cyclopentadienyl, C5H5"}, "face": "TiN(100)", "about": "Part of a network of reactions for the thermal atomic layer deposition of TiN on itself. The slab was cut from the crystal at rev-vdW-DF2's lattice (a = 4.230 Å), and is 6.4 Å thick, with its lowest 50% of atoms held and N and Ti outermost. In rev-vdW-DF2 it had the lowest surface energy of 6 endings with the film's own formula, of 6 low-index faces that aren't polar, each in its smallest cell. In rev-vdW-DF2's tests of this slab with Cl, CO and an adatom, a finer k-mesh than the energies' moved an energy of adsorption by up to 0.03 eV (1.4%), a wider cell (where the site was the same) by 0.010 eV (0.5%), and more held layers by 0.12 eV (6.2%), where the percentages are of those energies' mean size. Its low work function can bring the program's warning of density in the vacuum, but 7.5 Å more vacuum moved the energies of NH₃, NH₂ and Br by under 0.001 eV (0.1% of their binding). Vibrations are taken on a rigid slab, so by the reduced mass the stretch of a bond to one of its N, other than H's, can be a quarter or more too low.", "method": "Plane-wave PAW DFT in our DFT code. rev-vdW-DF2 made the structures and vibrations, from starts that learned potentials proposed, and r²SCAN+rVV10, optB88-vdW and RPBE are single points on those structures. optB88-vdW is close kin to rev-vdW-DF2, so their agreement shows little, and RPBE has no dispersion, so it binds large fragments too weakly. A star marks what is adsorbed. Each fragment is alone in its cell on a clean face, where a film that grows is crowded and rough. Energies are electronic, with no zero-point energy unless they say so. The slab is Ti60N60, with its lowest 60 atoms held, in a cell of 1.34 nm² by 27.5 Å, with a dipole correction. Its k-mesh is 2×2 shifted for structures and 2×2 shifted for energies, which are extrapolated from a Gaussian smearing of 0.2 eV. Each energy had a search for lower electronic states. rev-vdW-DF2's also tested for a magnet, and the other methods have spin only where it found one. Wavenumbers are with the slab held still, so by the reduced mass the stretch of a bond to one of its atoms is too low, by up to about half where that atom is much the lighter. Reactants and products are each at their lowest found, and apart, from runs that aren't among those timed here. For a metal complex that any cycle doses, a whole silane, H2, O2, O3 and N2O, that is only among the forms in which it lands from the gas. Free molecules and solids were relaxed in rev-vdW-DF2 too, in cells and meshes of their own, and each method has one cutoff for them and the slab. Atoms count as bonded within 1.22 times the sum of their covalent radii plus 0.1 Å, and hollows of different stacking aren't told apart.", "search": "The learned potential PET-MAD began 32 scans, and refined the lowest, which it also tried at 24 other places. Another learned potential climbed from 32 copies of the lowest tops. DFT tried 2 of the lowest paths, and a lower one may exist. Moves between sites and conformers are taken to be faster than the step. One calculator jumped between all these structures, which is the likely cause of any warning on its trajectory's energy.", "known_errors": ["Against 15 barriers of small molecules on Ru, Rh, Ir and NiAl, derived from measurements (three are those of functionals that match molecular beams, one of them RPBE), the mean absolute error was 0.41 eV (46% of the mean size) in rev-vdW-DF2, 0.50 (55%) in r²SCAN+rVV10, 0.35 (39%) in optB88-vdW and 0.16 (18%) in RPBE. On average rev-vdW-DF2 put the 7 from the gas 0.56 eV (77%) too low, the 5 splittings on the surface 0.29 eV (31%) too low and the 3 recombinations 0.28 eV (22%) too high. In rev-vdW-DF2, 29 differences between them of over 0.2 eV (0.87 on average) were 58% off, and 86% had the right sign. So rev-vdW-DF2 missed our pass mark (0.2 eV and 25%, with differences under 50% off and 85% right in sign). RPBE met it. Trends between faces are barely tested. No measured case had a halogen, a precursor or a large ligand, or was on Mo or a silicide.", "In all 26 whole reactions that were checked against tabulated enthalpies (of metal halides, carbonyls and RuO₄), all four methods put the way from the gaseous precursor to the film too far uphill, by a mean 1.6 to 1.9 eV a molecule (47% to 57% of the mean size). Their spread doesn't show this error, and how it's shared among the steps is unknown.", "A random 162 steps were searched again on PET-MAD alone, about three times as hard and from another seed. In rev-vdW-DF2 its top was over 0.1 eV lower (about 14% of a typical barrier) in 24, and that much higher in 11. Only 10 of the lower ones were converged saddles that lead to the products, and those were at most 0.5 eV lower.", "As a test of the program alone, VASP made r²SCAN+rVV10 single points on the same structures for 1099 steps of smaller fragments without spin. Its barriers differed from our DFT code's by a mean 0.004 eV (0.6% of their mean size), and by at most 0.03."], "outcome": "The top is a saddle that was converged on DFT's forces, with a negative curvature along its mode. DFT relaxations from its two sides gave the structures before and after it. Those could stop at 0.05 eV/Å, so either may be a shelf and no true minimum. It's the highest point of a path of several stages, not all of which DFT followed. The reactants are still whole on both sides of this saddle, so it only changes how they're bound. A further search went on from there towards the products, and its top lies 0.71 eV lower in rev-vdW-DF2.", "top_above_the_reactants_eV": {"rev-vdW-DF2": 1.24, "r²SCAN+rVV10": 1.15, "optB88-vdW": 1.18, "RPBE": 1.54, "range": "0.39 eV, 31% of their mean size (0.09 eV without RPBE)"}, "top_above_the_free_molecule_eV": {"rev-vdW-DF2": 0.37, "r²SCAN+rVV10": 0.08, "optB88-vdW": 0.12, "RPBE": 1.83, "range": "1.75 eV, 292% of their mean size (0.29 eV without RPBE)", "signs": "agree"}, "reaction_energy_eV": {"rev-vdW-DF2": -1.15, "r²SCAN+rVV10": -1.35, "optB88-vdW": -1.16, "RPBE": -0.09, "range": "1.26 eV, 134% of their mean size (0.20 eV without RPBE)", "signs": "agree"}, "rates": {"about": "By transition-state theory, at kT/h over the highest in free energy of the top and the two sides, with no tunnelling, diffusion or count of equivalent paths. Where two fragments meet, a constant is per site, and is to be multiplied by both coverages. The adsorbate's atoms vibrate harmonically on a rigid slab, with imaginary modes and those under 50 cm⁻¹ raised to that, which understates the entropy of what is loosely bound.", "°C": [200, 300, 400], "forward": {"rev-vdW-DF2_zero_point_change_to_the_top_eV": -0.09, "rev-vdW-DF2_prefactor_over_the_top_at_300_°C_per_s": "3.2e+12", "log10_rate_constant_per_s": {"rev-vdW-DF2": [0.2, 2.4, 4.0], "r²SCAN+rVV10": [1.2, 3.2, 4.6], "optB88-vdW": [0.9, 3.0, 4.5], "RPBE": [-2.9, -0.2, 1.8], "range": [4.1, 3.4, 2.8], "range_without_RPBE": [1.0, 0.8, 0.6]}}, "backward": {"rev-vdW-DF2_zero_point_change_to_the_top_eV": 0.0, "rev-vdW-DF2_prefactor_over_the_top_at_300_°C_per_s": "1.0e+13", "log10_rate_constant_per_s": {"rev-vdW-DF2": [-12.5, -8.1, -4.9], "r²SCAN+rVV10": [-13.6, -9.0, -5.7], "optB88-vdW": [-11.9, -7.5, -4.5], "RPBE": [-4.4, -1.3, 0.8], "range": [9.2, 7.7, 6.5], "range_without_RPBE": [1.7, 1.5, 1.2]}}, "from_the_gas": {"about": "Of an ideal gas that is trapped at every collision, and then either leaves or takes this step, on 15 sites a nm².", "collisions_per_site_and_s_at_10_Pa": [5600.0, 5100.0, 4700.0], "log10_chance_per_collision": {"rev-vdW-DF2": [-8.4, -7.6, -7.1], "r²SCAN+rVV10": [-5.2, -5.0, -4.9], "optB88-vdW": [-5.7, -5.4, -5.2], "RPBE": [-23.9, -20.5, -18.0], "range": [18.7, 15.5, 13.1], "range_without_RPBE": [3.2, 2.6, 2.2]}}}, "in_rev-vdW-DF2": {"apart": {"Ti(CH3)2Cp2*": "no bond to the slab", "Ti(CH3)2(Cp)*": "Ti to 1 N and 4 Ti; C to 1 Ti (×2); H to 1 Ti (×2)", "(Cp)*": "C to 1 Ti"}, "along_the_path": {"before": {"eV_against_the_top_on_the_structures_mesh": -1.2, "parting_Ti1–C16_Å": 2.38, "bonded": "no bond to the slab"}, "top": {"eV_against_the_top_on_the_structures_mesh": 0.0, "parting_Ti1–C16_Å": 2.35, "bonded": "C to 1 Ti"}, "after": {"eV_against_the_top_on_the_structures_mesh": -0.89, "parting_Ti1–C16_Å": 2.5, "bonded": "Ti to 1 N and 4 Ti; C to 1 Ti (×3); H to 1 Ti"}}, "at_the_top": {"bonds_to_the_slab_Å": {"C6–Ti(s)": [2.6]}, "own_bonds_Å": {"Ti1–C2": 2.17, "Ti1–C6": 2.15, "Ti1–C10": 2.41, "Ti1–C12": 2.41, "C10–C12": 1.42, "Ti1–C14": 2.37, "C12–C14": 1.42, "Ti1–C16": 2.35, "C14–C16": 1.42, "Ti1–C18": 2.37, "C10–C18": 1.42, "C16–C18": 1.42, "Ti1–C22": 2.26, "C20–C22": 1.44, "C22–C24": 1.44, "C24–C26": 1.41, "C20–C28": 1.4, "C26–C28": 1.42}, "bader_charge_e": -0.4, "bader_charges_e": {"Ti1": 1.71, "C2": -0.45, "C6": -0.53, "C10": -0.12, "C12": -0.17, "C14": -0.12, "C16": -0.15, "C18": -0.13, "C20": -0.08, "C22": -0.27, "C24": -0.16, "C26": -0.05, "C28": -0.06}, "work_function_eV": {"clean": 3.18, "with_it": 3.36}, "d_band_centre_of_the_bonded_atoms_when_clean_eV": 0.79, "moment_of_the_cell_μB": 0.39, "largest_move_of_a_slab_atom_Å": 0.09, "wavenumbers_cm-1": "59i 43 48 58 61 66 85 101 110 121 140 215 227 246 249 261 282 285 316 320 362 428 441 472 517 585 588 596 599 609 670 675 712 715 785 796 797 805 818 829 831 833 865 886 887 986 995 1007 1012 1035 1048 1053 1057 1060 1115 1129 1139 1230 1250 1321 1341 1361 1363 1368 1404 1405 1411 1426 1431 1445 1465 2832 2865 2875 2950 2976 3012 3062 3074 3097 3097 3110 3128 3128 3136 3145 3154", "structure_Å": "Ti1 0.00 0.00 3.31; C2 0.89 1.84 2.57; H3 0.13 2.35 1.94; H4 1.12 2.55 3.38; H5 1.84 1.67 2.04; C6 -1.36 -1.47 2.53; H7 -1.12 -2.54 2.43; H8 -1.83 -1.36 3.53; H9 -2.21 -1.20 1.87; C10 1.32 -2.00 3.59; H11 1.15 -2.85 2.94; C12 2.22 -0.94 3.33; H13 2.90 -0.86 2.48; C14 2.11 0.00 4.39; H15 2.67 0.93 4.49; C16 1.14 -0.49 5.31; H17 0.82 0.00 6.23; C18 0.65 -1.72 4.80; H19 -0.14 -2.33 5.25; C20 -2.27 0.43 5.29; H21 -2.02 -0.02 6.25; C22 -1.41 1.29 4.52; H23 -0.60 1.88 4.95; C24 -2.15 1.66 3.34; H25 -1.87 2.45 2.64; C26 -3.40 1.04 3.41; H27 -4.20 1.13 2.67; C28 -3.47 0.27 4.60; H29 -4.31 -0.35 4.91; Ti(s) -1.19 -1.42 -0.07"}}, "notes": ["Ti(CH3)2Cp2* is taken as it lands from the gas, with no full bond from its Ti to the slab. A form with one may be much lower, and may be the one in which it lands on another face.", "Whatever has over nine atoms other than H is in a wider cell than the rest. Each energy is taken against its own cell's clean slab.", "In RPBE the reactant lies above the free molecule at this structure, so that method's rates here mean little."], "run_times": ["a search for a fragment's poses with the learned potential PET-MAD (149 atoms): 973 s on 16 vCPUs (AMD EPYC).", "a search for a step's saddles with the learned potential PET-MAD, 2 runs (149 atoms): 3,022 to 3,042 s each on 16 vCPUs (AMD EPYC, Intel Xeon).", "rev-vdW-DF2 search for a saddle and its ends in our DFT code, with the learned potential PET-MAD choosing the steps, 3 runs (149 atoms): 1,641 to 2,707 s each on 16 vCPUs (AMD EPYC, Intel Xeon).", "rev-vdW-DF2 relaxation of a slab in our DFT code (120 atoms): 53 s on 16 vCPUs (AMD EPYC).", "rev-vdW-DF2 single point on a slab in our DFT code, with a search for lower electronic states, 3 runs (120 to 149 atoms): 42 to 694 s each on 16 vCPUs (AMD EPYC).", "r²SCAN+rVV10 single point on a slab in our DFT code, with a search for lower electronic states, 2 runs (120 to 149 atoms): 413 to 479 s each on 16 vCPUs (AMD EPYC, Intel Xeon).", "optB88-vdW single point on a slab in our DFT code, with a search for lower electronic states, 2 runs (120 to 149 atoms): 58 to 597 s each on 16 vCPUs (AMD EPYC, Intel Xeon).", "RPBE single point on a slab in our DFT code, with a search for lower electronic states, 2 runs (120 to 149 atoms): 42 to 427 s each on 16 vCPUs (AMD EPYC, Intel Xeon).", "searches for saddles and their ends with a learned potential, and not DFT (149 atoms): 40 s on one shared H100.", "rev-vdW-DF2 force constants of an adsorbate by finite differences in our DFT code, 5 runs (149 atoms): 1,277 to 2,253 s each on 16 vCPUs (AMD EPYC)."]}